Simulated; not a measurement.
{"formula": "Zr5Al3C", "space_group": "P6_3/mcm", "property": "surface energy and work function", "of": {"face": "(1 0 -1 1)", "termination": "half a plane of ZrAl, with ZrAl at 0.40 Å and Zr at 0.99 Å beneath it as cut"}, "method": {"name": "r²SCAN on a slab", "program": "dft", "known_error": "In our r²SCAN tests, work functions were 0.2 eV too low on average and up to 0.7 (37 faces of 16 crystals), and five elements' mean surface energies within 21% of measurement; compounds' are untested."}, "notes": ["The surface stress is rough: in our test on one face of a metal, it went from 0.8 to 1.9 N/m with the mesh and the thickness.", "The cut leaves half of one plane on each side, and a face that ends in a whole plane can have very different values.", "The cut breaks 23.7 Zr–Al (2.89 to 3.19 Å), 23.7 Zr–Zr (2.82 to 3.61 Å), 3.9 Al–Al (3.27 Å) and 3.9 Zr–C (2.33 Å) bonds per nm², for the two new faces together.", "The slab is bare and stoichiometric. A learned potential (PET-OMat) chose its cut and starting positions, from which r²SCAN relaxed it, with its middle held. A reconstruction may have been missed, and no other thickness was tried."], "structure": {"cell": {"a": 8.306, "c": 5.646}, "sites": [["Zr", "4d", "1/3", "2/3", 0], ["Zr", "6g", 0.2232, 0, 0.25], ["Al", "6g", 0.5989, 0, 0.25], ["C", "2b", 0, 0, 0]], "relaxed_in": "r²SCAN", "starting_structure": "a calculated one from the Materials Project", "slab": {"atoms": 108, "thickness_A": 13.3, "surface_cell": {"a": 8.31, "b": 18.29, "gamma": 90.0}}}, "values": {"surface_energy_J_per_m2": 2.0, "work_function_eV": 3.6, "tensile_surface_stress_averaged_over_directions_N_per_m": 1.0, "outer_atoms_move_out_from_slab_middle_A": {"Al": -0.24, "Zr": -0.34}}, "ground_state": {"method": "r²SCAN", "program": "dft", "energy_above_hull_meV_per_atom": 61, "magnetic_order": "none"}, "notes_on_the_results": {"notes": ["Another cut of this face gives 1.96 J/m², as the mean of its two sides.", "Another cut of this face gives 1.98 J/m², as the mean of its two sides."]}, "run_times": {"this_property": ["The learned potential PET-OMat, first guess at the structure, which DFT may not use (18 atoms): 10 s on 4 vCPUs (AMD EPYC).", "The learned potential PET-OMat, screening and relaxations of candidate slabs, 3 runs (at most 112 atoms): from 82 s (1 face) to 4.0 min (12 faces) on 16 vCPUs (AMD EPYC), summing to 8.4 min.", "r²SCAN relaxation in a fixed cell, 7 runs (cell with vacuum): from 62 s (36 atoms, 35 k-points, 3 steps) to 2.3 h (108 atoms, 12 k-points, 9 steps) on 16 vCPUs, summing to 4.2 h.", "r²SCAN single point, 12 runs: from 8 s (18 atoms, 588 k-points) to 22 min (108 atoms, 21 k-points, cell with vacuum) on 16 vCPUs, summing to 40 min.", "r²SCAN single point (108 atoms, 24 k-points, cell with vacuum): 7.8 min on 32 vCPUs (AMD EPYC).", "Together these used 84 vCPU-hours.", "These runs were for 7 cuts of its faces together."]}}